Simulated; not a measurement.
{"formula": "Ag5Au6Bi", "space_group": "Immm", "property": "electric field gradients and quadrupole couplings", "method": {"name": "r²SCAN", "program": "dft", "known_error": "These runs use's own PAW data, which differ from the ground state's."}, "notes": ["Spin–orbit coupling is left out, which can move the gradients at and beside Au and Bi. In our tests it moved some heavy elements' by next to nothing, and Bi's in Bi₂Se₃ by over half."], "caution": "Some of these results are doubtful; see the notes after them.", "values": {"sites": {"Ag1": {"Vzz_1e21_V_per_m2": 1.52, "asymmetry": 0.23}, "Ag2": {"Vzz_1e21_V_per_m2": -2.94, "asymmetry": 0.38}, "Ag3": {"Vzz_1e21_V_per_m2": -1.61, "asymmetry": 0.58}, "Au1": {"Vzz_1e21_V_per_m2": 4.53, "asymmetry": 0.84, "isotope": "197Au", "quadrupole_coupling_size_MHz": 59.9, "highest_NQR_line_MHz": 33.3}, "Au2": {"Vzz_1e21_V_per_m2": 5.33, "asymmetry": 0.26, "isotope": "197Au", "quadrupole_coupling_size_MHz": 70.4, "highest_NQR_line_MHz": 35.6}, "Bi": {"Vzz_1e21_V_per_m2": 15.2, "asymmetry": 0.82, "Vzz_axis": "along b", "isotope": "209Bi", "quadrupole_coupling_size_MHz": 155, "highest_NQR_line_MHz": 24.3}}}, "structure": {"cell": {"a": 4.148, "b": 8.402, "c": 12.667}, "sites": [["Ag", "2a", 0, 0, 0], ["Ag", "4i", 0, 0, 0.3251], ["Ag", "4j", 0.5, 0, 0.1665], ["Au", "4h", 0, 0.2648, 0.5], ["Au", "8l", 0, 0.2441, 0.1698], ["Bi", "2d", 0.5, 0, 0.5]], "relaxed_in": "r²SCAN", "starting_structure": "a calculated one from the Alexandria database"}, "ground_state": {"method": "r²SCAN", "program": "dft", "energy_above_hull_meV_per_atom": 52, "magnetic_order": "none"}, "notes_on_the_results": {"notes": ["The gradients are for atoms at rest. Vzz is the tensor's principal value of largest size. A coupling is the size of eQVzz/h, for the isotope's tabulated quadrupole moment Q (Stone, IAEA, INDC(NDS)-0833, 2021, and for Bi arXiv:2503.19488). A site's number counts its element's sites in the structure's order.", "At Bi, a coarser mesh of k-points changes the gradient by 12%.", "By Löwdin's projections in the DFT code, Bi's p orbital along the axis of Vzz holds 1.14 electrons, and the two across it 1.19 each on average. These counts move charge from anions to cations, so they compare only between sites with like neighbours, and to about 0.03 electron. In our tests an imbalance of under 0.2 electron followed the gradient poorly.", "The gradient at Au1 and Au2 is less sure than the known error says. Those of linear gold(I) were 11 to 38% too small, and those of square-planar gold(III) up to 1.9 mm/s off, most of all where the measured one is near zero.", "At Ag1, Ag2, Ag3, Au1 and Au2, a coarser mesh of k-points may change the gradient by up to a quarter, or by 0.04 × 10²¹ V/m² where it is small.", "Where the asymmetry is near 1, Vzz's sign and axis say little."]}, "run_times": {"this_property": ["r²SCAN single point with electric field gradients (12 atoms, 864 k-points): 2.5 min on 4 vCPUs (Intel Xeon).", "r²SCAN single point with electric field gradients on a coarser k-mesh as a check (12 atoms, 400 k-points): 34 s on 4 vCPUs (Intel Xeon).", "r²SCAN single point (12 atoms, 400 k-points): 48 s on 4 vCPUs (AMD EPYC).", "Together these used 15 vCPU-minutes."]}}